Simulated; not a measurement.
{"formula": "SrRh5Sb3", "space_group": "Cmcm", "property": "Bader charges", "method": {"name": "r²SCAN, with Bader's analysis of the density", "program": "our DFT code", "known_error": "In our tests on over 100 crystals, our DFT code's and VASP's mean charges of an element differed by 0.01 e in the median, and by about 0.3 e at most, in perchlorates, where our DFT code's match a calculation with all the electrons."}, "notes": ["Sites are numbered by element in the order of the structure's list, and are given only where an element's atoms differ by 0.05 e or more.", "A Bader charge is not an oxidation state: in a salt it's usually smaller, and in an alloy it also counts how the atoms share the space.", "Our own script averages the atoms' charges, and gives any maximum of the density on a bond between two like atoms of a non-metal or metalloid to those atoms.", "Electrons between the atoms, as in an electride, count as an atom's unless the density has a maximum there.", "The values leave out spin–orbit coupling."], "values": {"mean_charges_e": {"Sr": 1.46, "Rh": -0.47, "Sb": 0.29}, "charges_of_unlike_sites_e": {"Rh1": -0.34, "Rh2": -0.5, "Rh3": -0.5, "Sb1": 0.24, "Sb2": 0.31}, "mean_basin_volumes_Å3": {"Sr": 20.3, "Rh": 19.1, "Sb": 21.6}}, "structure": {"cell": {"a": 4.17, "b": 13.33, "c": 12.991}, "sites": [["Sr", "4c", 0, 0.1843, 0.25], ["Rh", "4a", 0, 0, 0], ["Rh", "8f", 0, 0.1925, 0.5693], ["Rh", "8f", 0, 0.4458, 0.1385], ["Sb", "4c", 0, 0.9064, 0.25], ["Sb", "8f", 0, 0.3795, 0.5465]], "relaxed_in": "r²SCAN", "starting_structure": "a calculated one from the Alexandria database"}, "ground_state": {"method": "r²SCAN", "program": "our DFT code", "energy_above_hull_meV_per_atom": 31, "magnetic_order": "none"}, "run_times": {"this_property": ["Our DFT code, r²SCAN single point with Bader charges (18 atoms, 288 k-points): 35 s on 16 vCPUs (Intel Xeon)."]}}